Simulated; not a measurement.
{"formula": "Zr3Si", "space_group": "I4/mmm", "property": "optical response and colour of a metal", "method": {"name": "r²SCAN", "program": "dft", "known_error": "In our tests on 21 metals, its reflectance near 633 nm missed the measured one by 4 percentage points in the median, but by 19 to 28 in copper, TiN and AuAl₂, and in an earlier test by 38 in VN."}, "notes": ["The spectrum is that of independent particles, without local fields or spin–orbit coupling. The free electrons' damping isn't calculated, but taken as 0.1 eV. The transitions between bands are smeared by 0.1 eV, and their lifetimes, which would smooth peaks and dips, are left out.", "A reflectance is a flat surface's at normal incidence, and the colour is that of its mirror reflection in daylight. They and ε are means over polarisations. The film is free-standing and has that mean ε, and the sunlight is AM1.5G. The sphere is far smaller than the wavelength, and a value for a range is a mean over photon energy. The dip is the lowest clear local minimum from 390 to 750 nm, and its place is only rough.", "The lowest plasmon is taken as the first energy at which ε₁ rises through zero with an ε₂ under 2, or under 5 if that zero is sharp. The strongest peak of energy loss can lie far higher. Over 8 eV ε₁ often grazes zero, so the plasmon can be many eV wide, and another zero could have counted. Its energy hasn't been tested against measurement."], "structure": {"cell": {"a": 4.182, "c": 9.272}, "sites": [["Zr", "2a", 0, 0, 0], ["Zr", "4d", 0, 0.5, 0.25], ["Si", "2b", 0, 0, 0.5]], "relaxed_in": "r²SCAN", "starting_structure": "a guess, made by putting other elements into a known structure and scaling its cell"}, "values": {"unscreened_plasma_energy_of_free_electrons_eV": 4.23, "least_unscreened_plasma_energy_over_polarisations_eV": 3.52, "polarisation_of_plasmon_and_onset": "across c", "lowest_plasmon_eV": 16.58, "interband_onset_eV": null, "reflectance_percent": {"450 nm": 48, "550 nm": 52, "633 nm": 58, "650 nm": 58}, "permittivity_at_633_nm": {"ε1": -2.2, "ε2": 22}, "dip_in_reflectance": {"wavelength_nm": 450, "reflectance_percent": 48}, "interband_ε2": {"0.5 eV": 66, "0.75 eV": 62, "1 eV": 40, "1.25 eV": 34, "1.5 eV": 28, "2 eV": 21, "3 eV": 19, "5 eV": 11}, "plasmonic_quality_−ε1/ε2_at_633_nm": 0.1, "colour_CIELAB": {"L*": 78, "a*": 1, "b*": 4, "C*": 4}, "sunlight_absorbed_by_an_opaque_piece_percent": 39, "daylight_through_a_10_nm_film_percent": 22, "width_of_hyperbolic_range_eV": 0.0, "absorption_of_a_small_sphere_in_water_um2_per_um3": {"400 to 700 nm": 14, "700 to 1350 nm": 4.6}, "mean_interband_ε2_from_800_to_2500_nm": 45}, "ground_state": {"method": "r²SCAN", "program": "dft", "energy_above_hull_meV_per_atom": 296, "magnetic_order": "none"}, "notes_on_the_results": {"notes": ["The free electrons' plasma energy is 4.23 eV (4.5 across c and 3.5 along c). The plasmon is given for light polarised across c, where the crystal conducts best. That polarisation's ε₁ first rises through zero at 2.28 eV, but with an ε₂ of 15 that is too damped to count as a plasmon. The lowest zero that is sharp, or has little loss, is the plasmon at 16.58 eV.", "For light polarised across c, the ε₂ of the transitions between bands is already over 1 at 0.3 eV, the lowest energy that is looked at, so no onset is given. A clear window, in which it stays under 1 just above the plasmon, is looked for only where the plasmon lies under 5 eV.", "At 633 nm, by axis, ε is −5.2 + 19i across c and 3.8 + 28i along c.", "The absorption of a small sphere of it in water has no strong, clear peak between 0.5 and 5 eV, but rises to 50 μm² per μm³ by 5 eV. The sphere's plasmon needs ε₁ near −3.5 and a small ε₂.", "From 2.30 eV to 3.09 eV, ε₁ is negative for one polarisation and positive for another, and that is the widest of several such stretches. But to count as hyperbolic it has to be larger in size than ε₂ in both, and no such range is 0.05 eV wide. Within that stretch it comes nearest at 2.96 eV, where ε is 6.0 + 20i across c and −4.7 + 16i along c.", "The remaining notes are on the crystal's structure and ground state.", "Another structure of this formula, one from the Materials Project in space group P4_2/n, lies 272 meV per atom below the crystal."]}, "run_times": {"this_property": ["r²SCAN single point with independent-particle optics (4 atoms, 864 k-points, 39 empty bands): 2.9 min on 4 vCPUs (AMD EPYC)."]}}